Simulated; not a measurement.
{"formula": "BiPO4", "space_group": "P2_1/m", "property": "point defect", "of": {"defect": "Bi vacancy"}, "method": {"name": "HSE06 supercell at one k-point, with the atoms held where r²SCAN left them after a search in PBEsol, and corrected for its size", "program": "VASP 6.6.1, with our DFT code for the band gap and the permittivities, and pydefect 0.10.1 for the correction", "known_error": "This sort of defect wasn't checked systematically, but donors' levels deeper than 0.1 eV were 0.3 eV from measured ones on average, and anion vacancies' 0.5 eV; it binds localised holes less deeply than our study in r²SCAN, by up to 2 eV in the widest gaps."}, "notes": ["Charges from +1 to −3 were calculated, in a supercell of 48 atoms whose images lie 9.5 Å apart. There, at one mean-value k-point, away from Γ, VASP relaxed 42 defect structures with PBEsol, and then, with r²SCAN, the best at each charge that the defect held. A relaxation stops, often at its first step in the second functional, once it is predicted to gain under 4 meV more in the first or 8 meV in the second, and that gain is counted. One that runs out of steps may have up to 50 meV left. The size correction (after Kumagai and Oba) uses a static permittivity of 9 to 33 by axis.", "Each charge's spin was chosen at a k-point that splits degenerate levels, and in PBEsol unless another came close there, so a higher one may be the true one. Only the nearest neighbours are listed, so longer bonds may be left out.", "In such a compound of Bi, HSE06's gap may be too wide as well as too narrow, and the levels' depths err with it.", "The remaining notes are on the crystal's structure and ground state.", "With spin–orbit coupling a gap in r²SCAN is usually too narrow, so it needn't be nearer the real one than the gap without."], "caution": "Some of these results are doubtful; see the notes after them.", "values": {"host_band_gap_eV": 5.29, "stable_charges": [1, -1, -3], "further_charges_may_be_stable": true, "transition_levels": [{"charges": "+1/-1", "above_valence_band_eV": 1.01, "below_conduction_band_eV": 4.28}, {"charges": "-1/-3", "above_valence_band_eV": 1.58, "below_conduction_band_eV": 3.71}]}, "structure": {"cell": {"a": 4.729, "b": 7.105, "c": 4.883, "beta": 96.7}, "sites": [["Bi", "2e", 0.1627, 0.25, 0.1398], ["P", "2e", 0.6933, 0.25, 0.6259], ["O", "2e", 0.3675, 0.25, 0.605], ["O", "2e", 0.7639, 0.25, 0.324], ["O", "4f", 0.1741, 0.5801, 0.2094]], "relaxed_in": "r²SCAN", "starting_structure": "a calculated one from the Materials Project"}, "ground_state": {"method": "r²SCAN", "program": "our DFT code", "energy_above_hull_meV_per_atom": 0, "magnetic_order": "none"}, "notes_on_the_results": {"notes": ["VASP then ran HSE06 on five of the defect's structures and on the perfect cell, with the atoms held. Those are the states that were stable in r²SCAN or might become so, and the hybrid hasn't tested any other charge. The valence-band top is the perfect cell's highest level, moved by r²SCAN's step from its k-point to the true top, and the gap of 5.3 eV is HSE06's by our DFT code. These values leave out spin–orbit coupling, which narrows the ground state's gap by 0.65 eV.", "As the Fermi level rises through the gap, the defect's charge goes from +1 to −1, then −3. (+1/−1) lies 1.01 eV above the valence-band top and 4.28 eV below the conduction-band bottom. It takes more than one electron at once, but there the charge 0 lies 0.05 eV higher, so near that a negative U isn't shown. (−1/−3) lies 1.58 eV above the valence-band top and 3.71 eV below the conduction-band bottom. It takes more than one electron at once (negative U), and there the charge −2 lies 0.11 eV higher.", "Counting from the valence-band top, the study from r²SCAN's energies, in the same gap, has (+1/−2) unsettled at 0.82 eV; (−2/−3) at 2.13 eV. That study's energy at a charge of −2 isn't plain r²SCAN's, whose self-interaction tends to spread a carrier. The trapped hole's energy is taken from its orbital, as calculated in the same structure without that carrier.", "At a charge of −3, its 6 nearest O (at first 2.18 to 2.50 Å away) move by up to 0.4 Å outwards. At a charge of −1, one O atom nearby moves 1.8 Å towards the site, and then has 1 P at 1.48 Å, while one other O atom moves 1.8 Å, and two O have formed a bond of 1.48 Å. At a charge of +1, with two unpaired electrons and 97% of the atoms' spin on two O, one O atom nearby moves 1.5 Å towards the site, and then has 1 O at 1.22 Å, while one other O atom moves 0.8 Å towards the site.", "At a charge of +1, HSE06 leaves a force of 1.5 eV/Å, net of any in the perfect cell, on an atom, so that state might gain up to some tenths of an eV by relaxing. With self-interaction taken out, the study in r²SCAN traps a hole 2.13 eV from the valence-band top, at a charge of −2. Methods can differ by half an eV or more on such a carrier, even on one structure.", "At a charge of +1 and −1 at least one starting structure didn't settle, or rearranged the whole cell, and is left out. At a charge of −1 or above, the vacancy's holes can bond the anions around it in many ways. So further starting structures brought those anions together, or moved one towards the empty site. The most promising new structures, if any, were also relaxed in r²SCAN, and count where it finds them clearly lower. A still lower one isn't ruled out.", "The remaining notes are on the crystal's structure and ground state.", "The crystal's relaxation moved far from the starting structure.", "Without spin–orbit coupling, a wide gap in r²SCAN of an oxide of Bi is typically within about 10% of the measured edge of absorption."]}, "run_times": {"this_property": ["Our DFT code, r²SCAN single point (12 atoms, 60 k-points): 10 s on 4 vCPUs (Intel Xeon).", "Our DFT code, HSE06 single point with band energies (12 atoms, 45 k-points, bands at 8 k-points): 61 s on 16 vCPUs (AMD EPYC).", "Our DFT code, r²SCAN single point with band energies (12 atoms, 108 k-points, bands at 4 k-points): 9 s on 4 vCPUs (AMD EPYC).", "Our DFT code, r²SCAN DFPT Γ-point phonons, permittivity and Born charges with their ground state (12 atoms, 60 k-points, further k-points of its own for the field's response): 26 s on 16 vCPUs (AMD EPYC).", "pydefect, finite-size charge corrections, 56 runs: 2 to 3 s each on 4 vCPUs, summing to 2.0 min.", "Its runs, timed or not, include those on the perfect crystal, and the semilocal search for the defect's structures."]}}